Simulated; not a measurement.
{"formula": "CsRb2ZnH5", "space_group": "I4/mcm", "property": "band gap", "method": {"name": "HSE06, without phonons or spin–orbit coupling, but for the values that name the coupling", "program": "dft", "known_error": "In our tests on 150 semiconductors to which it gave 1 to 4 eV, HSE06 missed the measured gap by 0.3 eV on average, and was up to about 1 eV too narrow in ionic ones."}, "values": {"band_gap_eV": 3.88, "gap_type": "direct", "valence_top_at": "Γ", "conduction_bottom_at": "Γ", "least_direct_gap_eV": 3.88, "band_gap_with_spin_orbit_eV": 3.87}, "structure": {"cell": {"a": 7.938, "c": 11.892}, "sites": [["Cs", "4a", 0, 0, 0.25], ["Rb", "8h", 0.1782, 0.6782, 0], ["Zn", "4b", 0, 0.5, 0.25], ["H", "4c", 0, 0, 0], ["H", "16l", 0.1179, 0.6179, 0.3337]], "relaxed_in": "r²SCAN", "starting_structure": "a calculated one from the Alexandria database"}, "ground_state": {"method": "r²SCAN", "program": "dft", "energy_above_hull_meV_per_atom": 2, "band_gap_eV": 3.28, "magnetic_order": "none"}, "notes_on_the_results": {"notes": ["The gap with spin–orbit coupling is HSE06's, less the 0.01 eV that the coupling takes from the gap in r²SCAN on this structure."]}, "run_times": {"this_property": ["HSE06 single point (18 atoms, 16 k-points): 17 s on 16 vCPUs (Intel Xeon).", "r²SCAN+SOC single point with band energies (18 atoms, 3×3×3 k-mesh, with a search for the band edges over many further k-points): 17 s on 16 vCPUs (Intel Xeon).", "Together these used 9.1 vCPU-minutes.", "Of these, the runs added for a study of the band edges with spin–orbit coupling (methods run: r²SCAN+SOC) used 4.5 vCPU-minutes.", "A calculation may also rest on runs that weren't added for it."]}}